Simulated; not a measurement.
{"formula": "NaLaHgF6", "space_group": "P3", "property": "refractive index and optical absorption", "method": {"name": "r²SCAN by independent particles, moved to HSE06's gap, without excitons, local fields, phonons or spin–orbit coupling", "program": "dft", "known_error": "In our tests on 54 crystals with direct gaps over 1.2 eV, it missed the refractive index measured below the gap by 3% on average, while Abbe numbers were about a quarter too high, and absorption near the edge was often only half the measured."}, "notes": ["If p, d or f levels of Hg form a band edge, spin–orbit coupling mixes them, which can brighten a weak or forbidden transition, though not one that parity forbids. r²SCAN misplaces the f levels of La, so the transitions from or to them are unreliable.", "The onsets rest on HSE06's gap, which is too narrow in such halides, and leave out excitons, which lower a real edge and so take back part of that error. In our tests on five, that gap lay from 1.5 eV under the measured edge of absorption to 0.3 above it.", "The remaining notes are on the crystal's structure and ground state.", "The gap of a halide in r²SCAN is typically 25 to 35% too narrow, by our tests.", "With spin–orbit coupling a gap in r²SCAN is usually too narrow, so it needn't be nearer the real one than the gap without."], "caution": "Some of these results are doubtful; see the notes after them.", "structure": {"cell": {"a": 6.066, "c": 3.804}, "sites": [["Na", "1a", 0, 0, 0], ["La", "1b", "1/3", "2/3", 0.3098], ["Hg", "1c", "2/3", "1/3", 0.7931], ["F", "3d", 0.0831, 0.3924, 0.8071], ["F", "3d", 0.3747, 0.2923, 0.2965]], "relaxed_in": "r²SCAN", "starting_structure": "a guess, made by putting other elements into another crystal's structure, and relaxing or resizing it with learned potentials"}, "values": {"refractive_index_at_long_wavelengths": 1.62, "electronic_permittivity": 2.63, "refractive_index_at_589_nm": 1.64, "refractive_index_at_589_nm_by_polarisation": {"across c": 1.63, "along c": 1.65}, "birefringence_at_long_wavelengths": 0.013, "birefringence_at_589_nm": 0.014, "abbe_number": 56, "onset_of_direct_absorption_at_1_per_μm_eV": 5.79, "onset_above_band_gap_eV": 0.4, "onset_of_direct_absorption_at_10_per_μm_eV": 6.22, "direct_absorption_at_589_nm_per_μm": 0, "efficiency_of_an_ideal_solar_cell_0.5_μm_thick_by_direct_absorption_percent": 0.0}, "ground_state": {"method": "r²SCAN", "program": "dft", "energy_above_hull_meV_per_atom": 0, "magnetic_order": "none"}, "notes_on_the_results": {"notes": ["Every transition is moved up by 1.43 eV, which makes the least direct gap 5.58 eV, as in HSE06. The band gap in HSE06 is 5.39 eV, and without phonons nothing is absorbed between the two.", "The transition across r²SCAN's least direct gap, at Γ, is weak: its Kane energy 2|p|²/m is 0.01 eV, as a mean over polarisations (0.00 across c and 0.03 along c). The first transition at that point whose mean Kane energy is 1 eV or more lies 0.23 eV higher.", "The polarisations' onsets lie close together: their spread, from where one reaches 1 per μm to where all do, is 0.08 eV.", "Up to 13 eV, the mean ε₂, smoothed by 0.1 eV, has peaks of 1.4 at 6.8 eV, 1.3 at 8.0 eV, 1.3 at 9.2 eV and 3.5 at 12.3 eV.", "Spin–orbit coupling, which is left out, narrows the least direct gap by 0.21 eV, and may move the onsets by as much."]}, "run_times": {"this_property": ["HSE06 single point with band energies (9 atoms, 36 k-points, bands at 3 k-points): 10 s on 16 vCPUs (AMD EPYC).", "r²SCAN single point with independent-particle optics (9 atoms, 162 k-points, 80 bands, k·p interpolation between the k-points): 24 s on 4 vCPUs (AMD EPYC).", "r²SCAN single point with independent-particle optics (9 atoms, 162 k-points, 1 k-point for the optics, 28 empty bands): 12 s on 4 vCPUs (AMD EPYC).", "Together these used 5.1 vCPU-minutes."]}}